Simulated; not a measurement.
{"formula": "Au2SeBr3", "space_group": "P-1", "property": "effective masses", "method": {"name": "r²SCAN+rVV10 without spin–orbit coupling or phonons, as the bare bands' conductivity masses, averaged over each edge's carriers at 300 K", "program": "The DFT code and BoltzTraP2 26.3.1"}, "notes": ["A carrier's mass is the harmonic mean over directions.", "The distance to the next band is the least at one k-point, among the states within 0.1 eV of the edge.", "Coordinates of k are in the reciprocal axes of the conventional cell."], "caution": "Some of these results are doubtful; see the notes after them.", "structure": {"cell": {"a": 6.236, "b": 6.872, "c": 8.994, "alpha": 88.01, "beta": 96.29, "gamma": 117.65}, "sites": [["Au", "2i", 0.1013, 0.1598, 0.1252], ["Au", "2i", 0.1197, 0.4923, 0.6969], ["Se", "2i", 0.1483, 0.6639, 0.9425], ["Br", "2i", 0.1176, 0.3376, 0.4407], ["Br", "2i", 0.3685, 0.3272, 0.8074], ["Br", "2i", 0.3622, 0.0041, 0.2413]], "relaxed_in": "r²SCAN+rVV10", "starting_structure": "a calculated one from the Alexandria database"}, "values": {"electron_mass_mₑ": 0.53, "electron_masses_by_direction_mₑ": {"at 10° from [011]": 0.23, "at 15° from [1−11]": 0.9, "at 9° from [110]": 9.9}, "electron_mass_within_layers_mₑ": 0.39, "electron_density_of_states_mass_mₑ": 1.9, "effective_density_of_conduction_states_at_300_K_per_cm3": 6.7e+19, "conduction_bottom_at": "near k = (0.26, 0.15, 0.2)", "distance_to_the_next_conduction_band_eV": 0.46, "hole_mass_mₑ": 0.77, "hole_masses_by_direction_mₑ": {"at 5° from [011]": 0.37, "at 25° from [11−1]": 1.4, "at 27° from a": 2.1}, "hole_mass_within_layers_mₑ": 0.61, "hole_density_of_states_mass_mₑ": 1.7, "effective_density_of_valence_states_at_300_K_per_cm3": 5.4e+19, "valence_top_at": "near k = (−0.53, 0.14, 0.55)", "distance_to_the_next_valence_band_eV": 0.07}, "ground_state": {"method": "r²SCAN+rVV10", "program": "dft", "energy_above_hull_meV_per_atom": 30, "magnetic_order": "none"}, "notes_on_the_results": {"notes": ["The gap of these bands, 0.35 eV, is well under HSE06's with spin–orbit coupling, 0.76, so a light band's mass is probably too light.", "The remaining notes are on the crystal's structure and ground state.", "In r²SCAN+rVV10, a gap as narrow as this crystal's is often half the real one, or less."], "on_the_method": {"known_error": "These bands' gap is far from HSE06's, which our tests don't cover, and a light band's mass can then be off by a factor of two or more."}}, "run_times": {"this_property": ["r²SCAN+rVV10 single point with band energies, 6 runs (12 atoms, 75 k-points): from 13 s (bands at 2 k-points) to 33 s (bands at 320 k-points) on 16 vCPUs (Intel Xeon), summing to 2.4 min.", "BoltzTraP2, band interpolation and Boltzmann transport (12 atoms, 4 bands, 581 irreducible k-points): 6 s on 4 vCPUs (AMD EPYC).", "Together these used 39 vCPU-minutes."]}}